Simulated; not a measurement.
{"formula": "CoPa2S6", "space_group": "P2_1/c", "property": "relaxed structure and formation energy", "method": {"name": "r²SCAN", "program": "dft", "known_error": "On compounds of Pa to Cm in our tests, with or without rVV10, it missed over 50 measured formation enthalpies by 0.07 to 0.08 eV per atom and 147 volumes by 2.2% on average. Its competing phases and elements may have used any of our builds. Put on one zero, their energies agreed within 0.13 meV per atom in nine of ten, but about one magnetic run in fifty ended in another state."}, "notes": ["A learned potential took the relaxation's first steps, and DFT finished it. No distortion of lower symmetry was looked for, except any that an order of spins or orbitals brings, so the crystal may be unstable against one.", "The values with spin–orbit coupling rest on a further run, with no atom moved and the spins started along c. All the others leave it out. With Pa to Cm we haven't tested the coupling's effect on the formation energy against measurement, and it can differ much between functionals and between programs.", "The hull is built from a list of measured and predicted phases of these elements, in the same method. Most of those were relaxed by a learned potential and then loosely by DFT, which in a few left the potential's cell as it was.", "In our tests the cohesive energies of 22 transition metals missed by 0.4 eV per atom on average, and a compound carries its elements' errors in proportion.", "In our tests the cohesive energies of Th to Cm missed by up to 1 eV per atom.", "A label such as S1 counts that element's sites, in the structure's order.", "Our list of phases has no other structure of this formula, so none was compared.", "Few compounds of Pa have been made, so a missing competing phase is likelier than usual.", "Protactinium has no stable isotope, so this crystal is radioactive.", "r²SCAN can choose the wrong magnetic order, or give one to a crystal that really has none."], "caution": "Some of these results are doubtful; see the notes after them.", "values": {"formation_energy_eV_per_atom": -1.501, "energy_above_hull_meV_per_atom": 0, "cohesive_energy_eV_per_atom": 5.41, "band_gap_eV": 0.44, "gap_is_direct": false, "least_direct_gap_eV": 0.52, "density_g_per_cm3": 6.72, "volume_Å3_per_atom": 19.59, "magnetic_order": "ferromagnetic", "kind_of_order_is_decided_in_this_method": true, "net_moment_μB_per_formula_unit": 1.0, "formation_energy_with_spin_orbit_eV_per_atom": -1.512, "band_gap_with_spin_orbit_eV": 0.4, "dimensions_of_bonding": 3, "is_polar": false, "nearest_neighbours_Å": {"Co–S": 2.27, "Pa–S": 2.64}, "neighbours": {"Co": "6 S (2 at 2.27, 2 at 2.30 and 2 at 2.48 Å) [CoS₆ octahedron, angles 85 to 95°]", "Pa": "8 S at 2.64 to 2.95 Å [1 more S at 3.60 Å]", "S1": "1 Co at 2.48 Å and 3 Pa (1 at 2.72, 1 at 2.75 and 1 at 2.88 Å)", "S2": "1 Co at 2.30 Å and 3 Pa (2 at 2.75 and 1 at 2.95 Å)", "S3": "1 Co at 2.27 Å and 2 Pa at 2.64 and 2.74 Å"}, "shortest_distances_of_other_pairs_Å": {"Co–Pa": 3.35}, "lowest_mixture_of_other_formulas": [{"formula": "Pa2S5", "space_group": "C2/c", "share_of_atoms": 0.778, "formation_energy_eV_per_atom": -1.766, "structure_is_from": "Alexandria"}, {"formula": "CoS", "space_group": "F-43m", "share_of_atoms": 0.222, "formation_energy_eV_per_atom": -0.51, "structure_is_from": "our own calculations"}], "energy_above_that_mixture_meV_per_atom": -14}, "structure": {"cell": {"a": 5.93, "b": 7.01, "c": 10.291, "beta": 124.49}, "sites": [["Co", "2a", 0, 0, 0], ["Pa", "4e", 0.191, 0.1288, 0.7456], ["S", "4e", 0.0961, 0.18, 0.4403], ["S", "4e", 0.2768, 0.6625, 0.4475], ["S", "4e", 0.3803, 0.029, 0.2485]], "relaxed_in": "r²SCAN", "before_relaxation": {"source": "a calculated one from the Alexandria database", "space_group": "P2_1/c", "cell": {"a": 5.843, "b": 7.01, "c": 10.223, "beta": 123.77}, "sites": [["Co", "2a", 0, 0, 0], ["Pa", "4e", 0.1844, 0.1272, 0.746], ["S", "4e", 0.0949, 0.1869, 0.4443], ["S", "4e", 0.2842, 0.6655, 0.4499], ["S", "4e", 0.3748, 0.0255, 0.2507]]}}, "notes_on_the_results": {"notes": ["Through its 6 S, Co shares faces with 2 Pa, edges with 4 Pa, and corners with 2 Pa. Through its 8 S, Pa shares a face with 1 Co, edges with 2 Co and 4 Pa, and corners with 1 Co and 6 Pa.", "The formation energy is relative to ferromagnetic fcc Co (lower in r²SCAN than its usual form), tetragonal Pa and orthorhombic S₈.", "The relaxed crystal is itself among the listed phases, one from Alexandria.", "The band gap is indirect, from a point near k = (0, 0.11, 0) to a point near k = (0.25, 0.17, −0.71). Both edges of the gap belong to the majority spin. The least direct gap within one spin lies at a point near k = (0.15, 0.03, −0.56). Here k is in the reciprocal axes of the conventional cell.", "Spin–orbit coupling changes the gap by at most a third, and on average narrows the direct gaps by under a third of the least one, so the bands are taken not to be inverted by it.", "Without a U, the gap in r²SCAN of a compound with moments on an open d shell can be several times too narrow."]}, "run_times": {"relaxation_and_ground_state": ["The learned potential PET-OMat, first guess at the structure, which DFT may not use (18 atoms): 9 s on 4 vCPUs (AMD EPYC).", "r²SCAN single point, 6 runs (18 atoms): from 13 s (36 k-points, light settings) to 35 s (36 k-points, spin-polarised) on 4 vCPUs (AMD EPYC), summing to 2.4 min.", "r²SCAN single point, 23 runs (spin-polarised): from 8 s (18 atoms, 48 k-points, light settings) to 97 s (72 atoms, 32 k-points) on 16 vCPUs, summing to 12 min.", "r²SCAN relaxation, 4 runs (18 atoms, spin-polarised): from 23 s (60 k-points, 6 steps) to 96 s (48 k-points, 10 steps) on 16 vCPUs, summing to 3.3 min.", "r²SCAN single point with band energies, 4 runs (18 atoms, spin-polarised): from 27 s (128 k-points, bands at 25 k-points) to 49 s (128 k-points, bands at 84 k-points) on 16 vCPUs, summing to 2.5 min.", "r²SCAN+SOC single point with band energies, 2 runs (18 atoms, 36 k-points): 38 s (bands at 23 k-points) and 53 s (with a search for the band edges over many further k-points) on 16 vCPUs.", "Together these used 5.4 vCPU-hours."]}}